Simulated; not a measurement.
{"subject": "A step of wet etching: the Si–N bond of Si(OH)₃–N(SiH₃)₂, attacked in water by two HF, with 3 further water molecules", "context": "The cluster is a free molecule that stands for one site of silicon nitride, with no lattice to hold it. The etchant is met in concentrated HF. Clusters and etchants are crossed systematically, so this needn't be a workable etch, and one step's rate isn't a film's etch rate.", "cluster_smiles": "O[Si:1](O)(O)[N:2]([SiH3])[SiH3]", "etchant_smiles": "[FH:3].F", "numbered_atoms": "1 is the centre, 2 leaves it, and 3 or an atom like it attacks. Protons on N, O, S and halogens are free to move, so the names are of the starting forms.", "total_charge": 0, "method": {"search": "A learned potential (OrbMol-v2), with a correction for the solvent that we fitted to DFT, searched at random for the complexes, intermediates and saddles, with protons passing directly or by way of the other molecules. It kept only paths on which the named etchant breaks the named bond, though a water may bind the centre too, and which leave the cluster's other bonds whole. So an attack by another of the molecules, on another bond or on a capping group may be faster. Most of that search ran on a quicker network that we taught to copy the potential, which then refined the lowest. All structures are closed shells, so no path by way of radicals, or of the solid's own electrons and holes, was searched.", "structures_and_vibrations": "B3LYP-D4 in PySCF, in a C-PCM continuum of water with SMD's radii (but at least 2 Å for metals), then converged the lowest candidates, followed each saddle downhill to both its ends by relaxations in short steps, and gave the vibrations, by differences of its forces. Its basis is def2-SVP on H to F, and def2-TZVP on heavier atoms without the main groups' f functions, with diffuse functions on N, chalcogens and halogens. Every structure, vibration and energy here is from DFT or beyond. ", "energies": "Final energies are single points by PySCF, in the def2-TZVPD basis with density fitting, in SMD's continuum of water at 25 °C, with SMD18's radii for Br and I and at least 2 Å for each metal. Elements past Kr have def2's scalar-relativistic core potentials, and there is no other relativity, no spin–orbit coupling and no counterpoise correction. The second continuum is C-PCM, with 1.2 times the van der Waals radii (1.32 Å for H, and at least 2.4 Å for metals) and no surface tensions. The values in a vacuum are on the same structures. There most ions with two or more negative charges don't bind their last electrons, which only the basis holds in. CCSD(T) is a composite estimate of its basis limit in a vacuum, with ωB97M-V's solvation energy added: Hartree–Fock in quadruple zeta, MP2's correlation extrapolated from triple and quadruple zeta (both by PySCF), and Psi4's DLPNO-CCSD(T) less its local MP2 in triple zeta, with its normal cut-offs, but for a tight one on pairs and looser ones on triples. The bases are jun-cc-pV(n+d)Z for H, B to F and Al to Cl, cc-pwCVnZ for the d block, and aug-cc-pwCVnZ less its highest diffuse shell for the heavier p block, with core potentials from Cu on. The d block's outer cores and the heavier p block's d shells are correlated, and other cores are frozen. On 14 small reactions of ours, the local approximation was 0.014 eV (0.6% of their mean size) from canonical CCSD(T) on average, and at most 0.04 eV (3%), and bound every complex a little too weakly.", "charges_and_bond_orders": "Charges, Wiberg's bond orders (both in intrinsic atomic orbitals) and frontier levels are ωB97M-V's in SMD. Atoms are numbered by their lines in that point's own structure, and angles are in degrees.", "free_energies": "A free energy adds to each method's energy the zero-point and thermal terms of a rigid rotor and harmonic oscillator, with Grimme's free-rotor entropy for soft modes, at 1 mol/L. Each state is the lowest arrangement that was found for it, with no symmetry number or entropy of conformers, so values are for one bond. Changes of conformer and of hydrogen bonds, the moves of protons away from an intermediate's centre or within the reactants' and products' complexes, and a metal's uptake of water are all taken to be fast.", "barriers_and_rates": "The barrier is the largest rise in free energy along the path, from the separate reactants, their complex, or any intermediate that is reached before that rise's top. B3LYP-D4, with estimated thermal terms, judges which minima off the path are so reached. But where such a minimum seemed deep enough to raise the barrier, and its way in lay within about 30 kJ/mol of that top, ωB97M-V at 25 °C settles it for all methods. Every method's barrier is along the path that is lowest by ωB97M-V, which needn't be its own lowest. Rates are Eyring's, with no tunnelling or recrossing. The continuum is that of pure water at 25 °C at every temperature, which is a rough stand-in for a hot or concentrated bath, and its own entropy is counted in the energy. Bringing molecules together costs a gas's entropy here, so a barrier from the separate reactants probably grows too fast with temperature, by roughly 15 kJ/mol in 100 K, and these rates give no reliable activation energy."}, "known_errors": "These calculations missed their check against measurements, in every method. On 31 measured rates of molecules in water, ωB97M-V's barriers are 13 kJ/mol (17%) off on average, which is over a hundredfold in rate. It orders 49 of 53 clearly different pairs of molecules' rates rightly, but its differences are about as far off as the measured ones are large. Against 19 etch rates of Si, Ge and their compounds, each taken as one site's barrier, it's 27 kJ/mol (30%) off, and orders only 16 of 21 clear pairs rightly, so it doesn't predict selectivities. Its 22 activation energies are 30 kJ/mol (51%) too low on average. No molecule tested an oxidation, fluoride's attack on Si, or any bond of Si or Ge but Si–O, and nothing tested HfO₂, ZrO₂, a low-k film or any III–V compound but AlN. For Si–N bonds, ωB97M-V's barriers are 38 kJ/mol (40%) too low on average against six etch rates of silicon nitride, and they wrongly make it faster than silica in dilute HF. In our own tests, three new searches in place of the one, with an earlier and less thorough way of following them up, moved 102 barriers by 4 kJ/mol (6%) on average, 13 of them by over 10, and by at most 26. Converging and vibrating the structures again in a triple-zeta basis on every atom moved 21 smaller cases' barriers by 1.2 kJ/mol (1.4%) on average, and by at most 4. The forces leave out the grid's response. Adding it, on a finer grid, moved 34 structures' free energies by 0.3 kJ/mol on average (0.4% of a typical barrier), and by at most 3.", "separate_reactants": {"about": "The zero of every level is the cluster alone at 1 mol/L, and the etchant together with its waters at 1 mol/L, each in the continuum. That leaves out the coming together of HF and HF from a dilute bath, whose free energy is +4 kJ/mol by ωB97M-V at 1 mol/L, from three waters round each.", "cluster": {"centre": "Si2", "centre's_charge": 1.9, "centre's_neighbours": [{"atoms": "Si2–N5", "group": "N(Si)(Si), which leaves", "length_ang": 1.715, "bond_order": 0.74, "charge": -1.35, "hydrogen_bonds_accepted": 0}, {"atoms": "Si2–O1", "group": "OH", "length_ang": 1.641, "bond_order": 0.75, "charge": -0.9, "hydrogen_bonds_accepted": 0, "angle_from_the_leaving_atom": 103}, {"atoms": "Si2–O3", "group": "OH", "length_ang": 1.64, "bond_order": 0.75, "charge": -0.91, "hydrogen_bonds_accepted": 0, "angle_from_the_leaving_atom": 114}, {"atoms": "Si2–O4", "group": "OH", "length_ang": 1.64, "bond_order": 0.75, "charge": -0.91, "hydrogen_bonds_accepted": 0, "angle_from_the_leaving_atom": 114}], "highest_filled_eV": -9.952, "lowest_empty_eV": 0.668}, "etchant_with_its_waters": {"molecules": "2 HF + 3 H₂O", "highest_filled_eV": -11.835}}, "mechanism": "associative: the centre takes a new group, and the bond breaks afterwards", "lowest_path_found": [{"point": "the reactants' complex", "molecules": "Si₃H₉NO₃ + HF₂⁻ + H₃O⁺ + 2 H₂O", "free_energy_at_25_C_kJ_per_mol": {"ωB97M-V": 30.1, "PBE0-D3(BJ)": 23.8, "r²SCAN-D4": 20.2}, "energy_without_thermal_terms_by_ωB97M-V_kJ_per_mol": -40.9, "centre": "Si2", "centre's_charge": 1.88, "centre's_neighbours": [{"atoms": "Si2–N5", "group": "N(Si)(Si), which leaves", "length_ang": 1.711, "bond_order": 0.76, "charge": -1.34, "hydrogen_bonds_accepted": 0}, {"atoms": "Si2–O1", "group": "OH", "length_ang": 1.627, "bond_order": 0.78, "charge": -0.93, "hydrogen_bonds_accepted": 0, "angle_from_the_leaving_atom": 106}, {"atoms": "Si2–O3", "group": "OH", "length_ang": 1.629, "bond_order": 0.78, "charge": -0.92, "hydrogen_bonds_accepted": 0, "angle_from_the_leaving_atom": 110}, {"atoms": "Si2–O4", "group": "OH", "length_ang": 1.67, "bond_order": 0.67, "charge": -0.86, "hydrogen_bonds_accepted": 1, "angle_from_the_leaving_atom": 112}]}, {"point": "saddle 1", "what": "Between the two ends of its descents, Si2–F9 forms.", "unstable_mode_per_cm": "123i", "that_mode_mostly_changes": ["Si2–F9"], "free_energy_at_25_C_kJ_per_mol": {"ωB97M-V": 62.8, "PBE0-D3(BJ)": 66.8, "r²SCAN-D4": 61.3, "LC-ωPBE-D3(BJ)": 65.1, "ωB97M-V in C-PCM": 73.6}, "energy_without_thermal_terms_by_ωB97M-V_kJ_per_mol": -9.4, "centre": "Si2", "centre's_charge": 1.87, "centre's_neighbours": [{"atoms": "Si2–N5", "group": "N(Si)(Si), which leaves", "length_ang": 1.721, "bond_order": 0.73, "charge": -1.34, "hydrogen_bonds_accepted": 0}, {"atoms": "Si2–O1", "group": "OH", "length_ang": 1.647, "bond_order": 0.76, "charge": -0.9, "hydrogen_bonds_accepted": 0, "angle_from_the_leaving_atom": 120}, {"atoms": "Si2–O3", "group": "OH", "length_ang": 1.696, "bond_order": 0.62, "charge": -0.86, "hydrogen_bonds_accepted": 1, "angle_from_the_leaving_atom": 98}, {"atoms": "Si2–O4", "group": "OH", "length_ang": 1.66, "bond_order": 0.71, "charge": -0.87, "hydrogen_bonds_accepted": 1, "angle_from_the_leaving_atom": 117}, {"atoms": "Si2–F9", "group": "F", "length_ang": 2.261, "bond_order": 0.18, "charge": -0.64, "hydrogen_bonds_accepted": 1, "angle_from_the_leaving_atom": 84}]}, {"point": "intermediate 1", "what": "an adduct", "molecules": "Si₃H₉NO₃F⁻ + HF + H₃O⁺ + 2 H₂O", "free_energy_at_25_C_kJ_per_mol": {"ωB97M-V": 38.7, "PBE0-D3(BJ)": 39.7, "LC-ωPBE-D3(BJ)": 42.5, "ωB97M-V in C-PCM": 40.9}, "energy_without_thermal_terms_by_ωB97M-V_kJ_per_mol": -38.5, "centre": "Si2", "centre's_charge": 1.88, "centre's_neighbours": [{"atoms": "Si2–N5", "group": "N(Si)(Si), which leaves", "length_ang": 1.752, "bond_order": 0.7, "charge": -1.33, "hydrogen_bonds_accepted": 0}, {"atoms": "Si2–O1", "group": "OH", "length_ang": 1.767, "bond_order": 0.52, "charge": -0.84, "hydrogen_bonds_accepted": 1, "angle_from_the_leaving_atom": 94}, {"atoms": "Si2–O3", "group": "OH", "length_ang": 1.714, "bond_order": 0.62, "charge": -0.82, "hydrogen_bonds_accepted": 1, "angle_from_the_leaving_atom": 120}, {"atoms": "Si2–O4", "group": "OH", "length_ang": 1.683, "bond_order": 0.69, "charge": -0.87, "hydrogen_bonds_accepted": 1, "angle_from_the_leaving_atom": 120}, {"atoms": "Si2–F8", "group": "F", "length_ang": 1.743, "bond_order": 0.47, "charge": -0.64, "hydrogen_bonds_accepted": 0, "angle_from_the_leaving_atom": 91}]}, {"point": "saddle 2", "what": "Between the two ends of its descents, H28 moves from O12 to O1.", "unstable_mode_per_cm": "391i", "that_mode_mostly_changes": ["O12–H28", "O1–H28"], "free_energy_at_25_C_kJ_per_mol": {"ωB97M-V": 32.9, "PBE0-D3(BJ)": 35.2, "r²SCAN-D4": 27.0, "LC-ωPBE-D3(BJ)": 36.7, "ωB97M-V in C-PCM": 33.8}, "energy_without_thermal_terms_by_ωB97M-V_kJ_per_mol": -36.4, "note": "By ωB97M-V, with the thermal terms, it lies under a neighbouring minimum, and so is no barrier from that side.", "centre": "Si2", "centre's_charge": 1.88, "centre's_neighbours": [{"atoms": "Si2–N5", "group": "N(Si)(Si), which leaves", "length_ang": 1.742, "bond_order": 0.72, "charge": -1.34, "hydrogen_bonds_accepted": 0}, {"atoms": "Si2–O1", "group": "OH₂", "length_ang": 1.827, "bond_order": 0.45, "charge": -0.75, "hydrogen_bonds_accepted": 0, "angle_from_the_leaving_atom": 92}, {"atoms": "Si2–O3", "group": "OH", "length_ang": 1.703, "bond_order": 0.64, "charge": -0.82, "hydrogen_bonds_accepted": 1, "angle_from_the_leaving_atom": 120}, {"atoms": "Si2–O4", "group": "OH", "length_ang": 1.673, "bond_order": 0.7, "charge": -0.87, "hydrogen_bonds_accepted": 1, "angle_from_the_leaving_atom": 121}, {"atoms": "Si2–F8", "group": "F", "length_ang": 1.72, "bond_order": 0.49, "charge": -0.63, "hydrogen_bonds_accepted": 0, "angle_from_the_leaving_atom": 93}], "other_changing_bonds": [{"atoms": "O1–H28", "length_ang": 1.169, "bond_order": 0.45}, {"atoms": "O12–H28", "length_ang": 1.247, "bond_order": 0.39}]}, {"point": "intermediate 2", "what": "an adduct", "molecules": "Si₃H₁₀NO₃F + HF + 3 H₂O", "free_energy_at_25_C_kJ_per_mol": {"ωB97M-V": 23.7, "PBE0-D3(BJ)": 29.6, "r²SCAN-D4": 22.2, "LC-ωPBE-D3(BJ)": 28.8, "ωB97M-V in C-PCM": 26.4}, "energy_without_thermal_terms_by_ωB97M-V_kJ_per_mol": -52.3, "centre": "Si2", "centre's_charge": 1.88, "centre's_neighbours": [{"atoms": "Si2–N5", "group": "N(Si)(Si), which leaves", "length_ang": 1.743, "bond_order": 0.7, "charge": -1.34, "hydrogen_bonds_accepted": 0}, {"atoms": "Si2–O1", "group": "OH", "length_ang": 1.682, "bond_order": 0.68, "charge": -0.87, "hydrogen_bonds_accepted": 1, "angle_from_the_leaving_atom": 119}, {"atoms": "Si2–O3", "group": "OH₂", "length_ang": 1.89, "bond_order": 0.39, "charge": -0.7, "hydrogen_bonds_accepted": 0, "angle_from_the_leaving_atom": 89}, {"atoms": "Si2–O4", "group": "OH", "length_ang": 1.663, "bond_order": 0.73, "charge": -0.91, "hydrogen_bonds_accepted": 0, "angle_from_the_leaving_atom": 121}, {"atoms": "Si2–F8", "group": "F", "length_ang": 1.715, "bond_order": 0.49, "charge": -0.63, "hydrogen_bonds_accepted": 0, "angle_from_the_leaving_atom": 94}]}, {"point": "saddle 3", "what": "Between the two ends of its descents, H23 moves from F8 to N5.", "unstable_mode_per_cm": "608i", "that_mode_mostly_changes": ["N5–H23", "F8–H23"], "free_energy_at_25_C_kJ_per_mol": {"ωB97M-V": 53.2, "PBE0-D3(BJ)": 56.7, "r²SCAN-D4": 46.6, "LC-ωPBE-D3(BJ)": 55.3, "ωB97M-V in C-PCM": 57.4}, "energy_without_thermal_terms_by_ωB97M-V_kJ_per_mol": -15.1, "centre": "Si2", "centre's_charge": 1.88, "centre's_neighbours": [{"atoms": "Si2–N5", "group": "NH(Si)(Si), which leaves", "length_ang": 1.823, "bond_order": 0.58, "charge": -1.22, "hydrogen_bonds_accepted": 0}, {"atoms": "Si2–O1", "group": "OH", "length_ang": 1.659, "bond_order": 0.75, "charge": -0.9, "hydrogen_bonds_accepted": 0, "angle_from_the_leaving_atom": 114}, {"atoms": "Si2–O3", "group": "OH", "length_ang": 1.661, "bond_order": 0.73, "charge": -0.9, "hydrogen_bonds_accepted": 0, "angle_from_the_leaving_atom": 115}, {"atoms": "Si2–O4", "group": "OH₂", "length_ang": 1.825, "bond_order": 0.44, "charge": -0.72, "hydrogen_bonds_accepted": 0, "angle_from_the_leaving_atom": 94}, {"atoms": "Si2–F9", "group": "F", "length_ang": 1.717, "bond_order": 0.49, "charge": -0.63, "hydrogen_bonds_accepted": 0, "angle_from_the_leaving_atom": 91}], "other_changing_bonds": [{"atoms": "N5–H23", "length_ang": 1.267, "bond_order": 0.45}, {"atoms": "F8–H23", "length_ang": 1.182, "bond_order": 0.37}]}, {"point": "intermediate 3", "what": "an adduct", "molecules": "Si₃H₁₁NO₃F⁺ + F⁻ + 3 H₂O", "free_energy_at_25_C_kJ_per_mol": {"ωB97M-V": 39.6, "PBE0-D3(BJ)": 44.0, "r²SCAN-D4": 33.7, "LC-ωPBE-D3(BJ)": 42.7, "ωB97M-V in C-PCM": 41.2}, "energy_without_thermal_terms_by_ωB97M-V_kJ_per_mol": -40.6, "centre": "Si2", "centre's_charge": 1.9, "centre's_neighbours": [{"atoms": "Si2–N5", "group": "NH(Si)(Si), which leaves", "length_ang": 1.992, "bond_order": 0.42, "charge": -1.09, "hydrogen_bonds_accepted": 0}, {"atoms": "Si2–O1", "group": "OH", "length_ang": 1.65, "bond_order": 0.72, "charge": -0.9, "hydrogen_bonds_accepted": 0, "angle_from_the_leaving_atom": 86}, {"atoms": "Si2–O3", "group": "OH₂", "length_ang": 1.824, "bond_order": 0.48, "charge": -0.72, "hydrogen_bonds_accepted": 0, "angle_from_the_leaving_atom": 174}, {"atoms": "Si2–O4", "group": "OH", "length_ang": 1.626, "bond_order": 0.79, "charge": -0.93, "hydrogen_bonds_accepted": 0, "angle_from_the_leaving_atom": 88}, {"atoms": "Si2–F9", "group": "F", "length_ang": 1.632, "bond_order": 0.59, "charge": -0.59, "hydrogen_bonds_accepted": 0, "angle_from_the_leaving_atom": 88}], "imaginary_modes_counted_as_real_per_cm": ["8i"]}, {"point": "saddle 4", "what": "Between the two ends of its descents, Si2–N5 breaks, H14 moves from O3 to O11 and H26 moves from O11 to O12.", "unstable_mode_per_cm": "195i", "that_mode_mostly_changes": ["Si2–N5"], "free_energy_at_25_C_kJ_per_mol": {"ωB97M-V": 47.8, "PBE0-D3(BJ)": 51.1, "r²SCAN-D4": 37.0, "LC-ωPBE-D3(BJ)": 54.1, "ωB97M-V in C-PCM": 49.6}, "energy_without_thermal_terms_by_ωB97M-V_kJ_per_mol": -24.3, "centre": "Si2", "centre's_charge": 1.95, "centre's_neighbours": [{"atoms": "Si2–N5", "group": "NH(Si)(Si), which leaves", "length_ang": 2.426, "bond_order": 0.2, "charge": -1.14, "hydrogen_bonds_accepted": 0}, {"atoms": "Si2–O1", "group": "OH", "length_ang": 1.631, "bond_order": 0.76, "charge": -0.89, "hydrogen_bonds_accepted": 0, "angle_from_the_leaving_atom": 81}, {"atoms": "Si2–O3", "group": "OH₂", "length_ang": 1.745, "bond_order": 0.56, "charge": -0.75, "hydrogen_bonds_accepted": 0, "angle_from_the_leaving_atom": 174}, {"atoms": "Si2–O4", "group": "OH", "length_ang": 1.608, "bond_order": 0.82, "charge": -0.93, "hydrogen_bonds_accepted": 0, "angle_from_the_leaving_atom": 82}, {"atoms": "Si2–F9", "group": "F", "length_ang": 1.611, "bond_order": 0.62, "charge": -0.58, "hydrogen_bonds_accepted": 0, "angle_from_the_leaving_atom": 81}], "other_changing_bonds": [{"atoms": "O3–H14", "length_ang": 1.067, "bond_order": 0.58}, {"atoms": "O11–H14", "length_ang": 1.42, "bond_order": 0.25}]}, {"point": "the products' complex", "molecules": "SiH₃O₃F₂⁻ + Si₂H₈N⁺ + 3 H₂O", "free_energy_at_25_C_kJ_per_mol": {"ωB97M-V": -24.4, "PBE0-D3(BJ)": -14.8, "r²SCAN-D4": -25.6, "LC-ωPBE-D3(BJ)": -15.2, "ωB97M-V in C-PCM": -19.3}, "energy_without_thermal_terms_by_ωB97M-V_kJ_per_mol": -103.0, "centre": "Si2", "centre's_charge": 1.95, "centre's_neighbours": [{"atoms": "Si2–N5", "group": "NH₂(Si)(Si), which leaves", "length_ang": 3.765, "bond_order": 0, "charge": -0.97, "hydrogen_bonds_accepted": 0}, {"atoms": "Si2–O1", "group": "OH", "length_ang": 1.686, "bond_order": 0.66, "charge": -0.88, "hydrogen_bonds_accepted": 1}, {"atoms": "Si2–O3", "group": "OH", "length_ang": 1.682, "bond_order": 0.67, "charge": -0.89, "hydrogen_bonds_accepted": 1}, {"atoms": "Si2–O4", "group": "OH", "length_ang": 1.667, "bond_order": 0.72, "charge": -0.92, "hydrogen_bonds_accepted": 0}, {"atoms": "Si2–F8", "group": "F", "length_ang": 1.724, "bond_order": 0.48, "charge": -0.65, "hydrogen_bonds_accepted": 0}, {"atoms": "Si2–F9", "group": "F", "length_ang": 1.722, "bond_order": 0.47, "charge": -0.63, "hydrogen_bonds_accepted": 1}]}], "barrier": {"at_25_C_kJ_per_mol": {"ωB97M-V": 62.8, "PBE0-D3(BJ)": 66.8, "r²SCAN-D4": 61.3, "LC-ωPBE-D3(BJ)": 65.1, "ωB97M-V in C-PCM": 73.6}, "range_over_the_methods_kJ_per_mol": 12.3, "that_range_as_percent_of_ωB97M-V's_barrier": 20, "by_ωB97M-V_it_runs": "from the separate reactants to saddle 1", "its_parts_by_ωB97M-V_kJ_per_mol": {"energy_in_a_vacuum": 32.7, "the_continuum": -42.1, "zero_point_energy": 14.6, "thermal_enthalpy": -2.2, "minus_T_times_entropy": 59.8}, "the_same_rise_by_the_structures'_B3LYP-D4_kJ_per_mol": 65.3}, "rates": [{"celsius": 25, "barrier_by_ωB97M-V_kJ_per_mol": 62.8, "log10_of_the_rate_per_second_with_1_mol_per_L_of_etchant_with_its_parts_together": {"ωB97M-V": 1.8, "PBE0-D3(BJ)": 1.1, "r²SCAN-D4": 2.1, "LC-ωPBE-D3(BJ)": 1.4, "ωB97M-V in C-PCM": -0.1}}, {"celsius": 80, "barrier_by_ωB97M-V_kJ_per_mol": 74.1, "log10_of_the_rate_per_second_with_1_mol_per_L_of_etchant_with_its_parts_together": {"ωB97M-V": 1.9, "PBE0-D3(BJ)": 1.3, "r²SCAN-D4": 2.1, "LC-ωPBE-D3(BJ)": 1.6, "ωB97M-V in C-PCM": 0.3}}], "another_path": {"mechanism": "associative: the centre takes a new group, and the bond breaks afterwards", "points": ["the reactants' complex", {"point": "saddle 5", "what": "Between the two ends of its descents, Si2–F9 forms.", "unstable_mode_per_cm": "87i", "that_mode_mostly_changes": ["Si2–F9"], "free_energy_at_25_C_kJ_per_mol": {"ωB97M-V": 68.9, "PBE0-D3(BJ)": 74.2, "r²SCAN-D4": 68.2, "LC-ωPBE-D3(BJ)": 72.1, "ωB97M-V in C-PCM": 68.9}, "energy_without_thermal_terms_by_ωB97M-V_kJ_per_mol": 3.0, "centre": "Si2", "centre's_charge": 1.88, "centre's_neighbours": [{"atoms": "Si2–N5", "group": "NH(Si)(Si), which leaves", "length_ang": 1.848, "bond_order": 0.53, "charge": -1.12, "hydrogen_bonds_accepted": 0}, {"atoms": "Si2–O1", "group": "OH", "length_ang": 1.618, "bond_order": 0.79, "charge": -0.92, "hydrogen_bonds_accepted": 0, "angle_from_the_leaving_atom": 103}, {"atoms": "Si2–O3", "group": "OH", "length_ang": 1.626, "bond_order": 0.78, "charge": -0.89, "hydrogen_bonds_accepted": 0, "angle_from_the_leaving_atom": 98}, {"atoms": "Si2–O4", "group": "OH", "length_ang": 1.629, "bond_order": 0.78, "charge": -0.9, "hydrogen_bonds_accepted": 0, "angle_from_the_leaving_atom": 98}, {"atoms": "Si2–F9", "group": "F", "length_ang": 2.47, "bond_order": 0.13, "charge": -0.63, "hydrogen_bonds_accepted": 1, "angle_from_the_leaving_atom": 172}]}, {"point": "intermediate 4", "what": "an adduct", "molecules": "Si₃H₁₀NO₃F + HF + 3 H₂O", "free_energy_at_25_C_kJ_per_mol": {"ωB97M-V": 16.2, "PBE0-D3(BJ)": 24.8, "r²SCAN-D4": 20.7, "LC-ωPBE-D3(BJ)": 19.5, "ωB97M-V in C-PCM": 16.0}, "energy_without_thermal_terms_by_ωB97M-V_kJ_per_mol": -62.6, "centre": "Si2", "centre's_charge": 1.9, "centre's_neighbours": [{"atoms": "Si2–N5", "group": "NH(Si)(Si), which leaves", "length_ang": 1.994, "bond_order": 0.41, "charge": -1.1, "hydrogen_bonds_accepted": 0}, {"atoms": "Si2–O1", "group": "OH", "length_ang": 1.676, "bond_order": 0.67, "charge": -0.87, "hydrogen_bonds_accepted": 1, "angle_from_the_leaving_atom": 86}, {"atoms": "Si2–O3", "group": "OH", "length_ang": 1.662, "bond_order": 0.71, "charge": -0.9, "hydrogen_bonds_accepted": 0, "angle_from_the_leaving_atom": 86}, {"atoms": "Si2–O4", "group": "OH", "length_ang": 1.671, "bond_order": 0.69, "charge": -0.88, "hydrogen_bonds_accepted": 1, "angle_from_the_leaving_atom": 88}, {"atoms": "Si2–F8", "group": "F", "length_ang": 1.7, "bond_order": 0.53, "charge": -0.64, "hydrogen_bonds_accepted": 0, "angle_from_the_leaving_atom": 179}]}, {"point": "saddle 6", "what": "Between the two ends of its descents, Si2–N5 breaks.", "unstable_mode_per_cm": "199i", "that_mode_mostly_changes": ["Si2–N5"], "free_energy_at_25_C_kJ_per_mol": {"ωB97M-V": 20.6, "PBE0-D3(BJ)": 27.2, "r²SCAN-D4": 14.9, "LC-ωPBE-D3(BJ)": 28.1, "ωB97M-V in C-PCM": 25.1}, "energy_without_thermal_terms_by_ωB97M-V_kJ_per_mol": -58.2, "centre": "Si2", "centre's_charge": 1.94, "centre's_neighbours": [{"atoms": "Si2–N5", "group": "NH(Si)(Si), which leaves", "length_ang": 2.377, "bond_order": 0.22, "charge": -1.14, "hydrogen_bonds_accepted": 0}, {"atoms": "Si2–O1", "group": "OH", "length_ang": 1.634, "bond_order": 0.76, "charge": -0.9, "hydrogen_bonds_accepted": 1, "angle_from_the_leaving_atom": 86}, {"atoms": "Si2–O3", "group": "OH", "length_ang": 1.646, "bond_order": 0.74, "charge": -0.89, "hydrogen_bonds_accepted": 0, "angle_from_the_leaving_atom": 80}, {"atoms": "Si2–O4", "group": "OH", "length_ang": 1.659, "bond_order": 0.69, "charge": -0.87, "hydrogen_bonds_accepted": 1, "angle_from_the_leaving_atom": 81}, {"atoms": "Si2–F9", "group": "F", "length_ang": 1.655, "bond_order": 0.57, "charge": -0.62, "hydrogen_bonds_accepted": 0, "angle_from_the_leaving_atom": 177}]}, "the products' complex"], "barrier_at_25_C_kJ_per_mol": {"ωB97M-V": 68.9, "PBE0-D3(BJ)": 74.2, "r²SCAN-D4": 68.2, "LC-ωPBE-D3(BJ)": 72.1, "ωB97M-V in C-PCM": 68.9}}, "net_reaction": {"about": "That bond's reaction with the neutral reagent, between separate molecules in the continuum with no explicit water, each at 1 mol/L but for water, which is pure. Against eight measured equilibria, ωB97M-V's net reactions are 28 kJ/mol (109%) too favourable for the four in which HF replaces a borate's OH, and 6 (47%) off on average for the rest. Against the NBS tables (Wagman et al., J. Phys. Chem. Ref. Data 11, Suppl. 2, 1982), ωB97M-V in SMD hydrates a lone HF 14 kJ/mol (43%) too weakly, and a water 4 kJ/mol (16%) too strongly, which by itself makes the side with HF too high.", "smiles": "F + O[Si](O)(O)N([SiH3])[SiH3] >> O[Si](O)(O)F + [SiH3]N[SiH3]", "free_energy_at_25_C_kJ_per_mol": {"ωB97M-V": -73.8, "PBE0-D3(BJ)": -70.1, "r²SCAN-D4": -79.3, "LC-ωPBE-D3(BJ)": -67.3, "CCSD(T)": -74.5, "ωB97M-V in C-PCM": -73.9}, "energy_without_thermal_terms_by_ωB97M-V_kJ_per_mol": -60.0}, "other_saddles_or_held_points": {"about": "These are the structures' own B3LYP-D4 energies, with no thermal terms, above the reactants' complex. None is on the paths above.", "list": [{"between": ["intermediate 4", "intermediate 3"], "is_a_saddle": true, "energy_kJ_per_mol": 37.5, "changing_bonds_ang": ["O–H 1.27", "F–H 1.39", "O–H 1.05", "O–H 1.15"]}, {"between": ["intermediate 4", "intermediate 1"], "is_a_saddle": true, "energy_kJ_per_mol": 55.3, "changing_bonds_ang": ["N–H 1.33", "F–H 1.12"]}, {"between": ["intermediate 4", "intermediate 2"], "is_a_saddle": true, "energy_kJ_per_mol": 56.6, "changing_bonds_ang": ["N–H 1.24", "F–H 1.69", "F–H 1.20"]}, {"between": ["the reactants' complex", "intermediate 2"], "is_a_saddle": true, "energy_kJ_per_mol": 57.9, "changing_bonds_ang": ["O–H 1.41", "Si–F 2.23", "O–H 1.07"]}]}, "starts_in_the_search": 8734, "series": ["Si–N(SiH₃)₂, with NH₂ or OH on the centre, in which what changes is the number of OH groups on the centre", "Si(OH)₃ bound to N, in which what changes is the group that leaves", "Si(OH)₃ bound to SiH₃ through a bridge, in which what changes is the bridge", "Si(OH)₃–N(SiH₃)₂ with each etchant"], "structures_ang": {"the separate cluster": ["O 1.370 1.654 0.759", "Si 0.498 1.068 -0.501", "O 1.405 0.837 -1.848", "O -0.605 2.141 -1.068", "N -0.192 -0.372 0.126", "Si 0.093 -0.876 1.779", "Si -1.209 -1.384 -0.876", "H 1.863 2.482 0.658", "H 2.133 0.199 -1.802", "H -1.312 2.427 -0.471", "H 1.529 -1.132 2.041", "H -0.408 0.120 2.756", "H -0.659 -2.144 1.958", "H -0.630 -2.744 -1.007", "H -2.565 -1.513 -0.288", "H -1.310 -0.761 -2.216"], "the reactants' complex": ["O -0.252 -1.072 -1.218", "Si -0.858 0.151 -0.332", "O -0.062 1.563 -0.489", "O -0.753 -0.200 1.298", "N -2.481 0.332 -0.842", "Si -3.141 -0.674 -2.115", "Si -3.521 1.541 -0.122", "F 2.257 -1.720 -0.945", "F 3.636 0.120 -1.193", "O 1.632 0.006 2.390", "O 2.463 1.692 0.614", "O 2.558 -2.205 1.619", "H 0.702 -1.336 -1.121", "H 0.832 1.683 -0.089", "H -1.199 -1.002 1.612", "H -4.543 -0.224 -2.311", "H -2.403 -0.510 -3.389", "H -3.147 -2.108 -1.740", "H -4.743 0.912 0.437", "H -2.775 2.215 0.964", "H -3.940 2.548 -1.129", "H 3.015 -0.725 -1.101", "H 3.014 1.211 -0.050", "H 2.067 -0.911 2.124", "H 0.675 -0.059 2.078", "H 2.050 0.709 1.782", "H 2.927 2.516 0.828", "H 3.499 -2.341 1.810", "H 2.490 -2.110 0.632"], "saddle 1": ["O 1.766 -0.955 2.277", "Si 0.938 -0.688 0.879", "O -0.521 -1.433 1.317", "O 1.355 -1.634 -0.420", "N 0.320 0.879 0.524", "Si 0.858 1.808 -0.848", "Si -0.872 1.577 1.591", "F 4.026 1.869 1.523", "F 2.914 0.224 0.267", "O -2.269 -1.706 -0.568", "O -3.163 0.556 -1.441", "O -0.503 -2.567 -2.186", "H 2.688 -0.658 2.262", "H -0.467 -2.231 1.865", "H 2.211 -1.386 -0.804", "H -0.323 2.577 -1.335", "H 1.308 0.931 -1.950", "H 1.911 2.801 -0.527", "H -0.590 1.198 2.995", "H -2.262 1.174 1.265", "H -0.783 3.054 1.463", "H -1.651 -1.568 0.233", "H -2.449 1.106 -1.805", "H -2.609 -0.794 -0.881", "H -1.643 -2.070 -1.306", "H -3.530 1.083 -0.712", "H 3.537 1.168 0.978", "H 0.257 -2.245 -1.638", "H -0.451 -2.073 -3.020"], "intermediate 1": ["O -0.665 -0.441 -0.408", "Si 0.874 0.402 -0.202", "O 0.257 1.700 -1.135", "O 0.637 0.358 1.463", "N 1.804 -0.860 -0.985", "Si 1.173 -2.482 -1.018", "Si 3.388 -0.503 -1.614", "F 2.312 1.359 0.029", "F -2.019 2.429 -1.480", "O -3.634 1.898 0.659", "O -1.209 -0.526 3.225", "O -2.656 -0.452 1.103", "H -0.991 -0.461 -1.319", "H -3.070 2.187 -0.093", "H 1.362 0.772 1.954", "H 0.657 -2.910 0.305", "H 0.107 -2.690 -2.031", "H 2.293 -3.394 -1.370", "H 4.446 -0.404 -0.575", "H 3.777 -1.614 -2.522", "H 3.394 0.742 -2.420", "H 0.875 2.436 -1.262", "H -1.066 2.103 -1.336", "H -3.464 2.538 1.369", "H -3.077 0.473 1.005", "H -0.444 -0.265 2.649", "H -1.011 -1.425 3.532", "H -1.828 -0.454 0.450", "H -2.225 -0.513 2.026"], "saddle 2": ["O -0.653 -0.412 -0.474", "Si 0.931 0.445 -0.164", "O 0.361 1.693 -1.173", "O 0.525 0.437 1.459", "N 1.838 -0.872 -0.855", "Si 1.213 -2.499 -0.800", "Si 3.436 -0.573 -1.486", "F 2.350 1.370 0.137", "F -1.915 2.451 -1.581", "O -3.434 2.057 0.697", "O -1.176 -0.966 3.096", "O -2.629 -0.476 0.914", "H -0.943 -0.433 -1.399", "H -2.960 2.282 -0.132", "H 1.187 0.868 2.019", "H 2.361 -3.425 -0.979", "H 0.590 -2.804 0.510", "H 0.232 -2.795 -1.875", "H 4.487 -0.487 -0.440", "H 3.791 -1.708 -2.377", "H 3.470 0.664 -2.302", "H 0.983 2.427 -1.298", "H -0.979 2.119 -1.414", "H -4.374 2.182 0.494", "H -3.002 0.452 0.914", "H -1.329 -0.432 3.890", "H -0.480 -0.484 2.589", "H -1.606 -0.428 0.203", "H -2.275 -0.654 1.828"], "intermediate 2": ["O -1.479 1.033 0.114", "Si -0.279 0.647 1.227", "O 0.061 -0.897 0.191", "O -0.611 -0.428 2.451", "N 1.354 1.180 0.932", "Si 2.689 0.064 0.851", "Si 1.686 2.890 0.897", "F -0.670 2.018 2.180", "F -3.311 -2.226 -1.554", "O -2.230 -0.187 -2.135", "O 0.461 -0.670 -2.459", "O -1.573 -2.908 0.405", "H -1.950 1.857 0.310", "H 0.236 -0.781 -0.782", "H -0.881 -0.005 3.279", "H 2.516 -1.059 1.803", "H 2.912 -0.496 -0.506", "H 3.917 0.807 1.233", "H 0.593 3.625 0.217", "H 1.899 3.485 2.241", "H 2.934 3.098 0.117", "H -2.838 -1.318 -1.826", "H -2.244 -2.772 -0.302", "H -1.336 -0.408 -2.482", "H -2.022 0.289 -1.283", "H 1.018 0.070 -2.749", "H 0.854 -1.462 -2.860", "H -0.562 -1.692 0.294", "H -1.147 -3.755 0.197"], "saddle 3": ["O -0.950 -2.211 1.119", "Si -0.087 -1.691 -0.199", "O -0.407 -1.843 -1.822", "O -1.244 -0.282 -0.255", "N 1.348 -0.644 0.211", "Si 1.951 0.363 -1.149", "Si 2.670 -1.507 1.085", "F 0.837 1.041 1.910", "F 0.891 -3.102 -0.201", "O -2.407 3.174 -0.243", "O -1.733 1.328 1.736", "O -1.937 1.298 -2.157", "H -0.618 -3.028 1.519", "H 0.069 -2.565 -2.258", "H -1.451 0.278 -1.082", "H 0.870 1.261 -1.594", "H 3.096 1.138 -0.622", "H 2.402 -0.513 -2.250", "H 2.080 -2.328 2.158", "H 3.494 -2.301 0.150", "H 3.513 -0.444 1.677", "H -2.244 2.601 0.540", "H 1.029 0.225 1.076", "H -1.190 1.591 -2.703", "H -3.325 3.472 -0.155", "H -1.513 0.243 0.559", "H -2.231 1.061 2.524", "H -0.771 1.321 1.984", "H -2.143 2.063 -1.560"], "intermediate 3": ["O 0.499 1.564 -0.903", "Si 0.500 0.579 0.422", "O -1.236 0.989 0.801", "O 0.313 -1.034 0.347", "N 2.441 0.315 0.057", "Si 3.307 1.848 -0.378", "Si 2.735 -1.042 -1.116", "F -1.781 -2.323 0.941", "F 0.920 1.193 1.874", "O -2.380 -0.458 2.594", "O -2.874 0.794 -1.145", "O -3.357 -1.835 -1.042", "H -0.290 2.089 -1.100", "H -1.914 0.931 0.027", "H -0.550 -1.516 0.560", "H 2.719 2.974 0.369", "H 4.720 1.651 0.015", "H 3.207 2.019 -1.840", "H 2.748 -2.320 -0.385", "H 4.077 -0.785 -1.695", "H 1.722 -0.973 -2.182", "H -2.204 -1.286 2.056", "H 2.822 -0.003 0.959", "H -1.893 -0.572 3.424", "H -3.703 1.270 -0.984", "H -3.115 -0.175 -1.167", "H -1.666 0.505 1.593", "H -2.747 -2.084 -0.288", "H -3.019 -2.312 -1.815"], "saddle 4": ["O 0.447 1.522 -0.886", "Si 0.299 0.603 0.453", "O -1.363 0.976 0.833", "O 0.304 -1.003 0.373", "N 2.665 0.293 0.015", "Si 3.402 1.843 -0.415", "Si 2.870 -1.073 -1.095", "F -1.728 -2.357 0.932", "F 0.901 1.219 1.814", "O -2.491 -0.506 2.530", "O -2.978 0.851 -1.051", "O -3.319 -1.780 -1.037", "H -0.286 2.113 -1.120", "H -2.069 0.965 0.034", "H -0.530 -1.553 0.583", "H 2.775 2.946 0.342", "H 4.853 1.811 -0.100", "H 3.233 2.027 -1.873", "H 2.801 -2.338 -0.338", "H 4.206 -0.976 -1.743", "H 1.847 -1.008 -2.158", "H -2.254 -1.341 2.025", "H 2.951 0.011 0.960", "H -2.052 -0.577 3.393", "H -3.823 1.283 -0.848", "H -3.172 -0.132 -1.107", "H -1.811 0.449 1.616", "H -2.705 -2.058 -0.299", "H -2.976 -2.211 -1.834"], "the products' complex": ["O -1.440 0.719 0.140", "Si -1.939 -0.246 -1.149", "O -0.750 -0.940 -2.115", "O -3.557 -0.483 -1.470", "N 0.527 -0.437 1.690", "Si 0.463 0.382 3.312", "Si 0.533 -2.257 1.606", "F -1.893 -1.588 -0.067", "F -1.957 1.117 -2.202", "O 0.093 2.930 -2.425", "O 1.603 0.586 -2.204", "O 2.679 0.493 0.268", "H -1.269 1.647 -0.076", "H -0.481 -1.822 -1.817", "H -3.940 -1.236 -0.998", "H 0.413 1.831 3.041", "H 1.688 -0.016 4.032", "H -0.757 -0.108 3.983", "H -0.715 -2.742 2.217", "H 0.707 -2.632 0.194", "H 1.705 -2.656 2.416", "H 0.091 3.352 -3.298", "H -0.266 -0.042 1.108", "H 1.206 1.480 -2.319", "H -0.711 2.369 -2.412", "H 2.322 0.518 -0.663", "H 3.430 -0.119 0.240", "H 0.818 -0.008 -2.206", "H 1.397 -0.092 1.175"], "saddle 5": ["O -1.166 0.871 -0.424", "Si -0.470 0.339 0.936", "O -0.877 1.184 2.264", "O -0.154 -1.256 1.050", "N 1.272 0.933 0.765", "Si 1.399 2.577 -0.039", "Si 2.291 0.817 2.279", "F -3.727 -1.581 -0.299", "F -2.697 -0.580 1.484", "O -1.878 -2.709 -1.887", "O -0.353 -0.590 -2.497", "O 2.166 -0.622 -1.349", "H -0.927 0.394 -1.269", "H -1.764 0.996 2.612", "H -0.930 -1.807 1.237", "H 2.765 3.052 0.267", "H 1.206 2.378 -1.484", "H 0.380 3.447 0.573", "H 3.681 0.642 1.817", "H 2.112 2.095 2.994", "H 1.817 -0.336 3.065", "H -2.595 -2.328 -1.326", "H -3.245 -1.093 0.553", "H -2.334 -3.165 -2.610", "H -0.910 -1.408 -2.380", "H -0.497 -0.286 -3.406", "H 1.695 0.270 0.048", "H 2.413 -1.529 -1.113", "H 1.325 -0.706 -1.859"], "intermediate 4": ["O 1.626 1.284 0.557", "Si 0.121 1.154 1.281", "O -0.933 2.440 1.297", "O -0.396 -0.374 1.715", "N -0.585 0.792 -0.548", "Si -2.390 0.839 -0.636", "Si 0.199 1.804 -1.830", "F 0.731 1.496 2.831", "F 2.675 -2.592 1.632", "O 0.201 -1.867 -1.538", "O 2.540 -1.190 -0.355", "O -1.345 -2.679 0.517", "H 2.332 1.612 1.136", "H -0.948 2.952 2.118", "H -1.024 -1.889 1.011", "H -2.776 -0.081 -1.729", "H -2.793 2.217 -0.976", "H -2.977 0.390 0.638", "H 1.449 1.156 -2.260", "H 0.398 3.172 -1.322", "H -0.755 1.836 -2.966", "H -0.391 -2.341 -0.901", "H 2.610 -2.008 0.811", "H -0.056 -2.144 -2.429", "H -0.304 -0.179 -0.795", "H 2.306 -0.280 -0.060", "H 1.751 -1.486 -0.874", "H -0.231 -0.593 2.644", "H -1.036 -3.442 1.029"], "saddle 6": ["O 1.653 0.188 -0.427", "Si 0.936 1.181 0.655", "O 1.346 1.089 2.246", "O -0.576 1.740 0.263", "N -0.344 -0.715 1.300", "Si -1.888 -0.204 2.006", "Si 0.655 -1.811 2.272", "F 0.457 -1.998 -1.128", "F 1.796 2.542 0.269", "O 1.616 0.916 -3.107", "O -0.390 -0.777 -2.987", "O -2.119 0.792 -1.849", "H 1.259 -0.700 -0.646", "H 2.409 0.641 -3.592", "H -0.636 2.698 0.121", "H -2.857 0.078 0.929", "H -2.422 -1.311 2.845", "H -1.680 0.968 2.880", "H 0.545 -1.397 3.687", "H 0.132 -3.194 2.139", "H 2.060 -1.785 1.817", "H 1.998 1.741 2.546", "H 1.822 0.766 -2.156", "H -0.499 -1.167 0.386", "H -0.023 -1.392 -2.155", "H -1.122 -0.194 -2.588", "H 0.372 -0.141 -3.179", "H -2.890 0.334 -1.481", "H -1.612 1.112 -1.066"]}, "run_times": ["search by a learned potential (OrbMol-v2) plus a model of solvation (29 atoms): 752 s on 32 vCPUs (Intel Xeon).", "convergence of saddles, with the descents to their ends, by B3LYP-D4 in C-PCM water, in PySCF, 9 runs (29 atoms): 589 to 1,281 s each on 8 vCPUs (AMD EPYC, Intel Xeon).", "relaxation of the lowest candidates by B3LYP-D4 in C-PCM water, in PySCF, 9 runs (29 atoms): 45 to 616 s each on 8 vCPUs (AMD EPYC, Intel Xeon).", "vibrations by B3LYP-D4 in C-PCM water, in PySCF, 13 runs (29 atoms): 555 to 767 s each on 32 vCPUs (AMD EPYC, Intel Xeon).", "def2-TZVPD single points in PySCF, in four functionals in SMD water, and in ωB97M-V also in C-PCM and a vacuum, 17 runs (29 atoms): 513 to 751 s each on 8 vCPUs (AMD EPYC, Intel Xeon).", "search by a learned potential (OrbMol-v2) plus a model of solvation, 3 runs (13 to 16 atoms): 159 to 198 s each on 16 vCPUs (AMD EPYC).", "relaxation of the lowest candidates by B3LYP-D4 in C-PCM water, in PySCF, 6 runs (2 to 16 atoms): 12 to 279 s each on 4 vCPUs (AMD EPYC, Intel Xeon).", "vibrations by B3LYP-D4 in C-PCM water, in PySCF (16 atoms): 222 s on 16 vCPUs (Intel Xeon).", "vibrations by B3LYP-D4 in C-PCM water, in PySCF, 5 runs (2 to 13 atoms): 7 to 180 s each on 4 vCPUs (AMD EPYC).", "def2-TZVPD single points in PySCF, in four functionals in SMD water, and in ωB97M-V also in C-PCM and a vacuum, 6 runs (2 to 16 atoms): 11 to 285 s each on 4 vCPUs (AMD EPYC).", "search by a learned potential (OrbMol-v2) plus a model of solvation, 3 runs (2 to 10 atoms): 11 to 142 s each on 4 vCPUs (AMD EPYC)."]}